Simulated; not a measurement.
{"formula": "TlAg2RuBr8", "space_group": "P2/m", "property": "magnetic moments under pressure", "method": {"name": "r²SCAN+rVV10, from cells of slightly less and more volume with the shape and atoms relaxed, at 0 K", "program": "dft", "known_error": "In our tests of r²SCAN on three strongly magnetic metals, the net moment's fall with pressure was within 12% of the measured one in two of them, but three times too small in YFe₂, and in 29 crystals whose d ln m/d ln V was 1 or more, another meta-GGA found no magnetic order in half, and typically differed by a factor of two in the rest."}, "notes": ["Its molecules, chains or layers are only weakly bound to one another, so the modulus, and any slope per GPa, is rough.", "The values leave out spin–orbit coupling.", "The remaining notes are on the crystal's structure and ground state.", "Without a U, r²SCAN+rVV10 can turn an insulating oxide or halide with moments into a metal.", "The magnetic orders were compared without spin–orbit coupling, which is strong on Ru, and can change which is lowest.", "r²SCAN+rVV10 can give a metal moments that are too large, or that the real one lacks, and can choose the wrong order."], "caution": "Some of these results are doubtful; see the notes after them.", "values": {"log_moment_slope_with_log_volume": 1.48, "hydrostatic_bulk_modulus_GPa": 20.2}, "structure": {"cell": {"a": 6.414, "b": 7.93, "c": 6.994, "beta": 111.63}, "sites": [["Tl", "1a", 0, 0, 0], ["Ag", "2k", 0, 0.2492, 0.5], ["Ru", "1b", 0, 0.5, 0], ["Br", "2m", 0.2577, 0, 0.7482], ["Br", "2n", 0.2221, 0.5, 0.7757], ["Br", "4o", 0.2533, 0.2774, 0.2202]], "relaxed_in": "r²SCAN+rVV10", "starting_structure": "a calculated one from the Alexandria database"}, "ground_state": {"method": "r²SCAN+rVV10", "program": "dft", "energy_above_hull_meV_per_atom": 1, "magnetic_order": "antiferromagnetic"}, "notes_on_the_results": {"notes": ["With 2% less and more volume (steps of 0.02 in ln V), and the shape and atoms relaxed, in the same magnetic order, the pressure changes by +0.44 and −0.36 GPa, which is a bulk modulus of 20.2 GPa. Each 1% of volume changes a by 0.53%, b by 0.12% and c by 0.26%, and the angles too.", "The integral of the spin density's size, which is 0.08 μB per atom, changes by −3.16% when squeezed and by +2.75% when stretched, so d ln m/d ln V is 1.48.", "Its elastic constants didn't settle whether the structure is mechanically stable, and these results are for it with its symmetry kept."]}, "run_times": {"this_property": ["r²SCAN+rVV10 relaxation in a fixed cell, 9 runs (24 atoms, 144 k-points, spin-polarised): from 80 s (2 steps) to 13 min (4 steps) on 16 vCPUs, summing to 38 min."]}}